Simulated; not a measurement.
{"formula": "Mo2Se3S", "space_group": "P-6m2", "property": "spontaneous polarisation and its reversal", "method": {"name": "the symmetry of the structure as r²SCAN+rVV10 relaxed it, within 0.03 Å", "program": "dft", "known_error": "A shallow polar well can be lost in this method, as that of SbSI, a real ferroelectric, was in our tests."}, "caution": "The crystal's structure or ground state is in some doubt; see the notes after the results.", "structure": {"cell": {"a": 3.27, "c": 25.868}, "sites": [["Mo", "1a", 0, 0, 0], ["Mo", "1b", 0, 0, 0.5], ["Mo", "2h", "1/3", "2/3", 0.2456], ["Se", "2g", 0, 0, 0.1811], ["Se", "2g", 0, 0, 0.3102], ["Se", "2h", "1/3", "2/3", 0.4355], ["S", "2h", "1/3", "2/3", 0.059]], "relaxed_in": "r²SCAN+rVV10", "starting_structure": "a calculated one from the Alexandria database"}, "values": {"spontaneous_polarisation_μC_per_cm2": 0}, "ground_state": {"method": "r²SCAN+rVV10", "program": "dft", "energy_above_hull_meV_per_atom": 9, "magnetic_order": "none"}, "notes_on_the_results": {"notes": ["The polar starting structure relaxes into one that isn't polar, and so has nothing to reverse.", "The remaining notes are on the crystal's structure and ground state.", "The crystal's relaxation began in space group P3m1 with 12 atoms in the primitive cell, and ended within 0.03 Å of the higher symmetry of space group P-6m2.", "In r²SCAN+rVV10, a gap as narrow as this crystal's is often half the real one, or less."]}}